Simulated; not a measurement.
{"formula": "Cu3Ta7O19", "space_group": "P6_3/m", "property": "band gap under pressure", "method": {"name": "r²SCAN, from cells of slightly less and more volume with the shape and atoms relaxed, at 0 K", "program": "dft", "known_error": "In our tests of r²SCAN on nine mostly stiff crystals without moments, the gap's dE/d ln V was on average 1.0 eV from the measured one and its dE/dP 7 meV per GPa, though a soft crystal's error per GPa can be many times that."}, "notes": ["The slopes leave out spin–orbit coupling, which can change them.", "The remaining notes are on the crystal's structure and ground state.", "r²SCAN binds monovalent Cu in oxides too weakly against divalent Cu and the metal, by about 0.1 eV for each Cu atom in our test against measurement. So it makes Cu₂O unstable against CuO and Cu, though the real one is stable.", "r²SCAN puts Cu's and Ag's filled d levels too high, so such a compound's gap is typically 0.8 to 1.5 eV too narrow, and can close."], "caution": "Some of these results are doubtful; see the notes after them.", "values": {"gap_slope_with_pressure_meV_per_GPa": 11.6, "gap_slope_with_log_volume_eV": -2.49, "least_direct_gap_slope_with_log_volume_eV": -2.86, "hydrostatic_bulk_modulus_GPa": 215}, "structure": {"cell": {"a": 6.229, "c": 20.213}, "sites": [["Cu", "6g", 0.5, 0, 0], ["Ta", "2b", 0, 0, 0], ["Ta", "12i", 0.0295, 0.3354, 0.1566], ["O", "4e", 0, 0, 0.1623], ["O", "4f", "1/3", "2/3", 0.1376], ["O", "6h", 0.0749, 0.362, 0.25], ["O", "12i", 0.029, 0.2773, 0.0563], ["O", "12i", 0.0855, 0.4196, 0.6543]], "relaxed_in": "r²SCAN", "starting_structure": "a calculated one from the Materials Project"}, "ground_state": {"method": "r²SCAN", "program": "dft", "energy_above_hull_meV_per_atom": 20, "band_gap_eV": 1.4, "band_gap_with_spin_orbit_eV": 1.36, "magnetic_order": "none"}, "notes_on_the_results": {"notes": ["With 2% less and more volume (steps of 0.02 in ln V), and the shape and atoms relaxed, the pressure changes by +4.46 and −4.16 GPa, which is a bulk modulus of 215 GPa. Each 1% of volume changes a by 0.35% and c by 0.29%.", "The r²SCAN gap changes by +52 meV when squeezed and by −47 meV when stretched, so dE/d ln V is −2.49 eV and dE/dP is 11.6 meV per GPa.", "The least direct gap changes by +60 meV when squeezed and by −54 meV when stretched, so its dE/d ln V is −2.86 eV and its dE/dP is 13.3 meV per GPa.", "Its elastic constants didn't settle whether the structure is mechanically stable, and these results are for it with its symmetry kept."]}, "run_times": {"this_property": ["r²SCAN relaxation in a fixed cell, 5 runs (58 atoms, 72 k-points): from 29 s (2 steps) to 82 s (5 steps) on 16 vCPUs (AMD EPYC), summing to 4.7 min.", "r²SCAN single point with band energies, 3 runs (58 atoms, 32 k-points, bands at 24 k-points): 19 to 26 s each on 16 vCPUs (AMD EPYC), summing to 68 s.", "Together these used 94 vCPU-minutes."]}}